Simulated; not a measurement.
{"formula": "BiGaIr2S6", "space_group": "P2_1/m", "property": "point defect", "of": {"defect": "Gd on Bi's site"}, "method": {"name": "r²SCAN supercell at one k-point, searched from several starting structures in PBEsol, corrected for its size, and set against HSE06's band edges, with the 4f electrons of Gd held in the core, as many as Gd³⁺ has, but put in the valence for a final correction to the energy", "program": "VASP 6.6.1, with our DFT code for the band edges and the permittivity, and pydefect 0.10.1 for the correction", "known_error": "This sort of defect wasn't checked systematically, but donors' levels deeper than 0.1 eV were 0.4 eV from measured ones on average, and anion vacancies' 0.6 eV; any level at which the 4f shell of Gd gains or loses an electron is missing, and so is any charge that needs one; formation energies were 0.5 eV off for Schottky and Frenkel pairs, nearly all in halides, and a like calculation of neutral oxygen vacancies was 0.8 eV off. The correction for Gd's 4f electrons hasn't been checked against measurement."}, "notes": ["Charges from +2 to −2 were calculated, in a supercell of 60 atoms whose images lie 10.6 Å apart. There, at one mean-value k-point, away from Γ, VASP relaxed 15 defect structures with PBEsol, and then, with r²SCAN, the best at each charge that the defect held. A relaxation stops, often at its first step in the second functional, once it is predicted to gain under 4 meV more in the first or 8 meV in the second, and that gain is counted. One that runs out of steps may have up to 50 meV left. The size correction (after Kumagai and Oba) uses a static permittivity of 13 to 26 by axis.", "An electron that might trap itself beside it wasn't sought. Only the nearest neighbours are listed, so longer bonds may be left out."], "caution": "The crystal's structure or ground state is in some doubt; see the notes after the results.", "values": {"host_band_gap_eV": 1.65, "stable_charges": [0], "transition_levels": [], "formation_energy_with_fermi_level_at_valence_band_top_eV": {"0": 0.34}, "formation_energy_with_fermi_level_in_mid_gap_eV": 0.34, "growth_for_these_energies": {"favours_the_defect": "most", "chemical_potentials_from_elements_at_0_K_eV": {"Gd": -4.82, "Bi": -0.2}, "in_equilibrium_with": ["the phases into which the crystal would decompose, in its place", "solid BiGa₂S₄ from the Materials Project", "solid BiIr₄S₈ (structure by analogy)", "solid Ga₂S₃ from the Materials Project", "solid Gd₃GaS₆ (structure by analogy)", "solid Ga₃IrS₃ from our own calculations"]}}, "structure": {"cell": {"a": 10.56, "b": 3.683, "c": 11.565, "beta": 116.24}, "sites": [["Bi", "2e", 0.0995, 0.25, 0.372], ["Ga", "2e", 0.6623, 0.25, 0.9211], ["Ir", "2e", 0.2516, 0.25, 0.7526], ["Ir", "2e", 0.4572, 0.25, 0.3532], ["S", "2e", 0.0499, 0.25, 0.7963], ["S", "2e", 0.2537, 0.25, 0.1446], ["S", "2e", 0.4587, 0.25, 0.7228], ["S", "2e", 0.6322, 0.25, 0.5699], ["S", "2e", 0.6399, 0.25, 0.107], ["S", "2e", 0.8554, 0.25, 0.3917]], "relaxed_in": "r²SCAN", "starting_structure": "a calculated one from the Open Quantum Materials Database"}, "ground_state": {"method": "r²SCAN", "program": "our DFT code", "energy_above_hull_meV_per_atom": 28, "magnetic_order": "none"}, "notes_on_the_results": {"notes": ["Aligned by the mean electrostatic potential, HSE06's valence-band top lies 0.45 eV below r²SCAN's, and its conduction-band bottom 0.24 eV above r²SCAN's, whose gap is 0.96 eV with the supercell's settings. These values leave out spin–orbit coupling, which narrows the ground state's gap by 0.07 eV. Unless it is said below, a deep level stays put while those edges move, so its depth changes by that edge's shift.", "The defect is neutral at every Fermi level, with no level in the gap.", "At a charge of 0, it has 7 S at 2.77 to 2.97 Å, where Bi had 7 S at 2.64 to 3.19 Å, and lies 0.3 Å off the site.", "These energies put the crystal 28 meV per atom above its competing phases of other formulas, which is within the functional's error, so it is taken as level with them, which narrows the chemical potentials' range or fixes them.", "The 4f electrons of Gd are held in the core, so any band edge, level or trapping that they would bring is left out. But the competing phases have those electrons in the valence. So VASP repeated the finished supercell that way at a charge of 0, with the atoms held and seven more unpaired electrons, and likewise the ferromagnetic metal. That moved the formation energy by +0.15 eV at 0, which the energies here include.", "The remaining notes are on the crystal's structure and ground state.", "Spin–orbit coupling narrows the gap in r²SCAN little, if at all. In our tests on such compounds of Pb, Bi or Po, that gap was typically 20 to 30% narrower than HSE06's, which may itself be too wide."]}, "run_times": {"this_property": ["Our DFT code, r²SCAN single point (20 atoms, 24 k-points): 22 s on 4 vCPUs (AMD EPYC).", "Our DFT code, r²SCAN single point (20 atoms, 100 k-points): 16 s on 16 vCPUs (AMD EPYC).", "Our DFT code, HSE06 single point with band energies (20 atoms, 48 k-points, bands at 4 k-points): 3.1 min on 32 vCPUs (AMD EPYC).", "Our DFT code, r²SCAN single point with band energies (20 atoms, 70 k-points, bands at 4 k-points): 10 s on 16 vCPUs (AMD EPYC).", "Our DFT code, r²SCAN DFPT Γ-point phonons, permittivity and Born charges with their ground state (20 atoms, 70 k-points, further k-points of its own for the field's response): 3.5 min on 16 vCPUs (AMD EPYC).", "pydefect, finite-size charge corrections, 12 runs: 2 to 3 s each on 4 vCPUs (AMD EPYC), summing to 31 s.", "Its runs, timed or not, include those on the perfect crystal, and any on an element, but not those behind its hull of competing phases."]}}